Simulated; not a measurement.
{"formula": "YAg", "space_group": "Pm-3m", "property": "relaxed structure and formation energy", "method": {"name": "r²SCAN", "program": "dft", "known_error": "On alloys and other crystals with few anions or none in our tests, it missed measured formation enthalpies by 0.05 eV per atom and volumes by 1.5% on average. Its competing phases and elements may have used any of our builds. Put on one zero, their energies agreed within 0.13 meV per atom in nine of ten, but about one magnetic run in fifty ended in another state."}, "notes": ["The hull is built from a list of measured and predicted phases of these elements, in the same method. Most of those were relaxed by a learned potential and then loosely by DFT, which in a few left the potential's cell as it was.", "In our tests the cohesive energies of 22 transition metals missed by 0.4 eV per atom on average, and a compound carries its elements' errors in proportion.", "The states at the Fermi level are averaged over about 0.1 eV.", "The formation energy is relative to hcp Y (ferromagnetic in r²SCAN, unlike the real metal; the moments lower that metal by about 40 meV per Y atom) and fcc Ag."], "structure": {"cell": {"a": 3.625}, "sites": [["Y", "1a", 0, 0, 0], ["Ag", "1b", 0.5, 0.5, 0.5]], "relaxed_in": "r²SCAN", "before_relaxation": {"source": "a calculated one from the Alexandria database", "space_group": "P2_1/m", "cell": {"a": 3.735, "b": 4.786, "c": 5.704, "beta": 102.73}, "sites": [["Y", "2e", 0.1123, 0.25, 0.2801], ["Ag", "2e", 0.4363, 0.25, 0.8328]]}}, "values": {"formation_energy_eV_per_atom": -0.323, "energy_above_hull_meV_per_atom": 0, "cohesive_energy_eV_per_atom": 3.82, "band_gap_eV": 0.0, "states_at_fermi_level_per_eV_per_atom": 0.56, "unenhanced_sommerfeld_coefficient_mJ_per_K2_per_mol_of_atoms": 1.32, "density_g_per_cm3": 6.86, "volume_Å3_per_atom": 23.82, "magnetic_order": "none", "dimensions_of_bonding": 3, "is_polar": false, "nearest_neighbours_Å": {"Y–Ag": 3.14}, "neighbours": {"Y": "8 Ag at 3.14 Å and 6 Y at 3.63 Å", "Ag": "8 Y at 3.14 Å and 6 Ag at 3.63 Å"}, "lowest_mixture_of_other_formulas": [{"formula": "Y7Ag10", "space_group": "Cmce", "share_of_atoms": 0.654, "formation_energy_eV_per_atom": -0.311, "structure_is_by_analogy": true}, {"formula": "Y2Ag", "space_group": "Pnma", "share_of_atoms": 0.346, "formation_energy_eV_per_atom": -0.221, "structure_is_by_analogy": true}], "energy_above_that_mixture_meV_per_atom": -43}, "measured": ["Measured at an unlisted temperature: a = 3.610 Å (IMD special report series 10, 303, 1964; COD 1509564). The relaxed volume is 1.2% larger.", "The measured enthalpy of formation is −0.278 ± 0.033 eV per atom, taken here to be of the form with space group Pm-3m (quoted by Nepal et al., arXiv:2007.11150, 2020).", "The measured bulk modulus is 70.1 GPa, from measured elastic constants (assessed by Sun and Johnson, Physical Review B, 2013).", "The measured elastic constants are C₁₁ = 102.4 GPa, C₁₂ = 54 GPa and C₄₄ = 37.2 GPa, at room temperature (quoted by Wang et al., arXiv:1104.5143, 2011).", "A measured enthalpy of formation is usually for about 298 K, and from the elements in their standard states. It includes zero-point motion and the heat that the compound and its elements take up from 0 K, which a calculated formation energy leaves out.", "Measured: band gap 0 eV (B2 (CsCl type), a metal, no gap).", "Measured: formation enthalpy -53.6 kJ/mol, or -0.278 eV/atom.", "Measured: formation enthalpy -53.6 kJ/mol.", "Measured: formation enthalpy -0.278 eV/atom.", "Measured: volume 23.70 Å³/atom (diffraction).", "Measured: volume 23.52 Å³/atom (diffraction)."], "notes_on_the_results": {"notes": ["DFT reaches this structure both by itself and after a learned potential has taken the relaxation's first steps. No distortion of lower symmetry was looked for, except any that an order of spins or orbitals brings, so the crystal may be unstable against one.", "The crystal's relaxation began in space group P2_1/m with 4 atoms in the primitive cell, and ended within 0.03 Å of the higher symmetry of space group Pm-3m.", "Learned potentials relaxed some other structures of this formula and put them higher, and DFT didn't calculate them, so one may still be lower. The nearest are in space groups Pnma and Cmcm, and are estimated to lie about 20 and 20 meV per atom higher.", "The relaxed crystal is itself among the listed phases, one from the Materials Project, and the Materials Project or the COD lists a sample in its space group.", "No lower state came from starting with parallel or opposed spins."]}, "run_times": {"relaxation_and_ground_state": ["The learned potential PET-MAD, first guess at the structure, which DFT may not use (4 atoms): 12 s on 4 vCPUs (Intel Xeon).", "r²SCAN single point, 30 runs: from 5 s (2 atoms, 1,024 k-points, light settings) to 55 s (8 atoms, 160 k-points, spin-polarised, light settings) on 4 vCPUs (Intel Xeon), summing to 8.6 min.", "r²SCAN single point (8 atoms, 192 k-points, spin-polarised, light settings): 4 s on 16 vCPUs (AMD EPYC).", "r²SCAN relaxation, 4 runs (4 atoms): from 7 s (400 k-points, 11 steps) to 63 s (2,106 k-points, 11 steps) on 16 vCPUs, summing to 95 s.", "r²SCAN relaxation, 4 runs: from 7 s (2 atoms, 2,048 k-points, 2 steps) to 15 s (4 atoms, 350 k-points, 4 steps) on 4 vCPUs (Intel Xeon), summing to 44 s.", "r²SCAN single point with band energies (2 atoms, 11×11×11 k-mesh, bands at 176 k-points): 6 s on 4 vCPUs (Intel Xeon).", "Together these used 65 vCPU-minutes."]}}